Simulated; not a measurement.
{"formula": "In4Ga5Sn", "space_group": "P4/nmm", "property": "electric field gradients and quadrupole couplings", "method": {"name": "r²SCAN", "program": "dft", "known_error": "In our tests on 74 crystals, 83 quadrupole couplings of various elements lay typically 10% from the measured ones, and within 25% four times in five, though small ones can be far off."}, "notes": ["The gradients are for atoms at rest. Vzz is the tensor's principal value of largest size. A coupling is the size of eQVzz/h, for the isotope's tabulated quadrupole moment Q (Stone, IAEA, INDC(NDS)-0833, 2021). A site's number counts its element's sites in the structure's order.", "Spin–orbit coupling is left out, which can move the gradients at and beside In and Sn. In our tests it moved some heavy elements' by next to nothing, and Bi's in Bi₂Se₃ by over half.", "The remaining notes are on the crystal's structure and ground state.", "r²SCAN puts grey tin, the reference for Sn, about 0.1 eV per atom too far below white tin, the metal (against the real difference in Mehl et al., arXiv:2010.07168). So a metal's formation energy can be about 0.1 eV too high for each Sn atom, as our fit to measured intermetallics also finds, with a wide scatter. That changes its energy above the hull only where elemental Sn is a competing phase."], "caution": "Some of these results are doubtful; see the notes after them.", "structure": {"origin_choice": 2, "cell": {"a": 8.773, "c": 5.996}, "sites": [["In", "8i", 0.25, 0.512, 0.4709], ["Ga", "2c", 0.25, 0.25, 0.7612], ["Ga", "8j", 0.0948, 0.0948, 0.068], ["Sn", "2a", 0.75, 0.25, 0]], "relaxed_in": "r²SCAN", "starting_structure": "a calculated one from the Alexandria database"}, "values": {"sites": {"In": {"Vzz_1e21_V_per_m2": 3.52, "asymmetry": 0.61, "isotope": "115In", "quadrupole_coupling_size_MHz": 65.7, "highest_NQR_line_MHz": 10.6}, "Ga1": {"Vzz_1e21_V_per_m2": -0.33, "asymmetry": 0.01, "Vzz_axis": "along c", "isotope": "69Ga", "quadrupole_coupling_size_MHz": 1.37, "highest_NQR_line_MHz": 0.683}, "Ga2": {"Vzz_1e21_V_per_m2": -5.34, "asymmetry": 0.14, "Vzz_axis": "towards a neighbouring Ga", "isotope": "69Ga", "quadrupole_coupling_size_MHz": 22.1, "highest_NQR_line_MHz": 11.1}, "Sn": {"Vzz_1e21_V_per_m2": 0.12, "asymmetry": 0.04}}}, "ground_state": {"method": "r²SCAN", "program": "dft", "energy_above_hull_meV_per_atom": 82, "magnetic_order": "none"}, "notes_on_the_results": {"notes": ["At Ga1, a coarser mesh of k-points changes the gradient by 7%.", "By Löwdin's projections, Ga1's p orbital along the axis of Vzz holds 0.73 electrons, and the two across it 0.74 each on average; Ga2's p orbital along the axis of Vzz holds 0.71 electrons, and the two across it 0.62 each on average. These counts move charge from anions to cations, so they compare only between sites with like neighbours, and to about 0.03 electron. In our tests an imbalance of under 0.2 electron followed the gradient poorly.", "At In and Sn, a coarser mesh of k-points may change the gradient by up to a quarter, or by 0.04 × 10²¹ V/m² where it is small.", "The remaining notes are on the crystal's structure and ground state.", "The crystal's relaxation began in space group Pmmn with 20 atoms in the primitive cell, and ended within 0.03 Å of the higher symmetry of space group P4/nmm."]}, "run_times": {"this_property": ["r²SCAN single point with electric field gradients, 2 runs (20 atoms): 30 s (192 k-points) and 31 s (400 k-points) on 16 vCPUs (Intel Xeon).", "r²SCAN single point (20 atoms, 192 k-points): 47 s on 16 vCPUs (Intel Xeon).", "Together these used 29 vCPU-minutes."]}}